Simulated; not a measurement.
{"material": "monolayer SnSe₂ on Ti(0001)", "family": "contacts to monolayer semiconductors", "design": {"channel": "SnSe2", "contact": "Ti", "face": null}, "system": "monolayer SnSe₂ on Ti(0001)", "channel": "SnSe₂", "contact": "Ti", "contact_structure": "hcp", "contact_face": "(0001)", "method": "One unstrained sheet on a slab of the contact, relaxed in r²SCAN+rVV10 by our DFT code, with 0.1 eV of Gaussian smearing, from a structure that the learned potential PET-MAD had chosen and relaxed. The free sheet's HSE06 band edges, with spin–orbit shifts from r²SCAN in VASP, are placed by the electrostatic potential at the sheet's innermost atoms. The values are the cells' weighted mean.", "check_against_measurements": {"summary": "Against published spectra of 18 monolayers on clean conductors (such as those of Bruix et al.), hole barriers were 0.20 eV off (root mean square, and 0.64 at worst), and the change from one channel to another 0.13 eV off, while three monolayer transistors' electron barriers (Xing et al. and Liu et al.) were 0.16 to 0.63 eV under the calculated ones. The change from one contact to another is much less sure: in those spectra it was 0.23 eV off, no better than predicting no change (0.20), and in devices, mostly of thicker flakes that were calculated as one sheet, it was 0.34 eV off against 0.42, a gain that rests on one laboratory's series, with only 5 of 14 large calculated changes measured at half their size or more. One more measured contact gave no result, as its relaxation didn't settle. A later comparison, with one spectrum each of MoSSe, WSSe, PtTe₂, phosphorene, arsenene and PbI₂ (such as that of Sakano et al.), was worse: their hole barriers were 0.38 eV off (0.73 for phosphorene), and a change of channel 0.41 eV, against 0.73 for predicting none. Beyond those, only the dichalcogenides of Mo and W, PtSe₂, InSe and GaSe were compared. The other properties, the metallic compounds and most of the other contacts weren't.", "properties": {"electron barrier": {"bar": "missed, with an error of 0.23 eV in a change of contact in spectra, against 0.20 for predicting no change, though it met the bar in devices and, over all the spectra, for a change of channel", "least_change_taken_as_resolved": "0.45 eV"}, "hole barrier": {"bar": "missed, with an error of 0.23 eV in a change of contact in spectra, against 0.20 for predicting no change, though it met the bar in devices and, over all the spectra, for a change of channel", "least_change_taken_as_resolved": "0.45 eV"}}, "failed": {"a barrier's change between two contacts, against spectra": "an error in a change of 0.23 eV, against a bar of 0.40 and 0.20 for predicting no change, though it beat that against devices"}}, "limits": "This is an ideal, clean and static contact to an undoped sheet, unlike a metal that is evaporated straight onto one. The free sheet's edges are moved rigidly, which leaves out the contact's screening of the gap and the mixing of their states. Barriers read from transistors can be far lower. Only pure Fe, Co and Ni have spin, and no charge density wave is looked for. The sheet can shift one thin slab's work function by up to about 0.3 eV.", "caution": "Some of these results are doubtful; see the notes after them.", "definitions": "The electron barrier is the sheet's conduction edge less the Fermi level, and the hole barrier the Fermi level less its valence edge. The spacing is between the two facing planes of atoms. The work of separation parts the two without letting either relax.", "free_sheet": {"structure": "1T", "lattice_A": [3.816, 3.816], "ionisation_energy_eV": 6.482, "electron_affinity_eV": 5.047}, "values": {"electron_barrier_eV": 0.729, "hole_barrier_eV": 0.706, "work_function_of_slab_underside_eV": 4.651, "vacuum_level_change_on_adding_sheet_eV": 1.088, "rigid_work_of_separation_J_per_m2": 6.878, "spacing_between_outer_planes_A": 1.85}, "cells": [{"contact_thickness": "4 planes", "contact_strains": [-0.0045, -0.0045], "area_A2": 88.29, "weight": 0.5, "values": {"electron_barrier_eV": 0.721, "hole_barrier_eV": 0.714, "work_function_of_slab_underside_eV": 4.642, "vacuum_level_change_on_adding_sheet_eV": 1.089, "rigid_work_of_separation_J_per_m2": 6.861, "spacing_between_outer_planes_A": 1.85}, "largest_force_eV_per_A": 0.038, "structure_from_learned_potential": {"cell_A": [[-1.908, 9.915, 0.0], [-7.632, -6.61, 0.0], [0.0, 0.0, 27.688]], "symbols": ["Sn", "Se", "Se", "Sn", "Se", "Se", "Sn", "Se", "Se", "Sn", "Se", "Se", "Sn", "Se", "Se", "Sn", "Se", "Se", "Sn", "Se", "Se", "Ti", "Ti", "Ti", "Ti", "Ti", "Ti", "Ti", "Ti", "Ti", "Ti", "Ti", "Ti", "Ti", "Ti", "Ti", "Ti", "Ti", "Ti", "Ti", "Ti", "Ti", "Ti", "Ti", "Ti", "Ti", "Ti", "Ti", "Ti", "Ti", "Ti", "Ti", "Ti", "Ti", "Ti", "Ti", "Ti", "Ti", "Ti", "Ti", "Ti", "Ti", "Ti", "Ti", "Ti", "Ti", "Ti", "Ti", "Ti"], "positions_A": [[-12.157, -2.208, 18.913], [-12.096, 0.051, 20.38], [-10.17, -1.099, 15.777], [-14.127, 1.084, 18.933], [-14.0, 3.362, 20.368], [-12.514, 1.578, 15.68], [-10.214, 1.272, 18.897], [-10.192, 3.314, 20.688], [-8.731, 2.287, 15.668], [-11.956, 4.379, 18.936], [-12.066, 6.664, 20.374], [-9.868, 5.87, 15.669], [-6.335, 1.313, 18.896], [-6.311, 3.36, 20.671], [-3.7, 2.17, 15.689], [-8.269, 4.46, 19.196], [-8.301, 6.702, 20.685], [-6.195, 5.055, 15.666], [-10.074, 7.714, 18.894], [-10.176, 9.991, 20.318], [-8.59, 9.492, 15.688], [-0.103, 0.288, 13.884], [-0.832, 4.871, 14.065], [-1.985, 2.314, 13.86], [-2.846, -0.272, 13.805], [-3.672, -3.298, 13.858], [-2.844, 7.301, 14.069], [-3.937, 4.348, 14.068], [-5.01, 1.506, 13.822], [-5.473, -1.259, 13.822], [-6.366, -3.913, 13.89], [-6.865, 3.608, 13.886], [-7.684, 0.969, 13.861], [-3.18, 8.813, 11.605], [-2.226, 3.856, 11.605], [-3.18, 1.102, 11.605], [-4.134, -1.652, 11.605], [-6.996, 5.508, 11.605], [-4.134, 6.059, 11.605], [-5.088, 3.305, 11.605], [-6.042, 0.551, 11.605], [-6.996, -2.203, 11.605], [-0.318, 1.652, 11.605], [-7.95, 2.754, 11.605], [-1.272, 6.61, 11.605], [0.0, 0.0, 9.189], [-0.954, 4.957, 9.189], [-1.908, 2.203, 9.189], [-2.862, -0.551, 9.189], [-3.816, -3.305, 9.189], [-2.862, 7.161, 9.189], [-3.816, 4.407, 9.189], [-4.77, 1.652, 9.189], [-5.724, -1.102, 9.189], [-6.678, -3.856, 9.189], [-6.678, 3.856, 9.189], [-7.632, 1.102, 9.189], [-3.18, 8.813, 7.0], [-2.226, 3.856, 7.0], [-3.18, 1.102, 7.0], [-4.134, -1.652, 7.0], [-6.996, 5.508, 7.0], [-4.134, 6.059, 7.0], [-5.088, 3.305, 7.0], [-6.042, 0.551, 7.0], [-6.996, -2.203, 7.0], [-0.318, 1.652, 7.0], [-7.95, 2.754, 7.0], [-1.272, 6.61, 7.0]]}, "structure_after_dft": {"cell_A": [[-1.908, 9.915, 0.0], [-7.632, -6.61, 0.0], [0.0, 0.0, 27.688]], "symbols": ["Sn", "Se", "Se", "Sn", "Se", "Se", "Sn", "Se", "Se", "Sn", "Se", "Se", "Sn", "Se", "Se", "Sn", "Se", "Se", "Sn", "Se", "Se", "Ti", "Ti", "Ti", "Ti", "Ti", "Ti", "Ti", "Ti", "Ti", "Ti", "Ti", "Ti", "Ti", "Ti", "Ti", "Ti", "Ti", "Ti", "Ti", "Ti", "Ti", "Ti", "Ti", "Ti", "Ti", "Ti", "Ti", "Ti", "Ti", "Ti", "Ti", "Ti", "Ti", "Ti", "Ti", "Ti", "Ti", "Ti", "Ti", "Ti", "Ti", "Ti", "Ti", "Ti", "Ti", "Ti", "Ti", "Ti"], "positions_A": [[-12.125, -2.188, 18.878], [-12.097, 0.039, 20.4], [-10.174, -1.096, 15.699], [-14.065, 1.12, 18.896], [-13.996, 3.329, 20.444], [-12.211, 1.611, 15.724], [-10.17, 1.165, 18.881], [-10.179, 3.308, 20.531], [-8.402, 2.346, 15.721], [-12.048, 4.371, 18.894], [-12.096, 6.618, 20.395], [-9.996, 5.565, 15.719], [-6.332, 1.188, 18.892], [-6.344, 3.339, 20.526], [-3.881, 2.399, 15.722], [-8.273, 4.43, 18.994], [-8.289, 6.644, 20.529], [-6.422, 5.334, 15.721], [-10.15, 7.707, 18.878], [-10.161, 9.939, 20.396], [-8.713, 9.235, 15.723], [-0.045, 0.2, 13.904], [-0.895, 4.872, 13.941], [-2.034, 2.292, 13.849], [-2.872, -0.366, 13.782], [-3.679, -3.242, 13.85], [-2.816, 7.256, 13.938], [-3.916, 4.402, 13.939], [-4.928, 1.553, 13.782], [-5.562, -1.188, 13.78], [-6.487, -3.917, 13.902], [-6.827, 3.723, 13.905], [-7.648, 0.956, 13.851], [-3.18, 8.813, 11.618], [-2.226, 3.856, 11.618], [-3.18, 1.102, 11.618], [-4.134, -1.652, 11.618], [-6.996, 5.508, 11.618], [-4.134, 6.059, 11.618], [-5.088, 3.305, 11.618], [-6.042, 0.551, 11.618], [-6.996, -2.203, 11.618], [-0.318, 1.652, 11.618], [-7.95, 2.754, 11.618], [-1.272, 6.61, 11.618], [0.0, 0.0, 9.197], [-0.954, 4.957, 9.197], [-1.908, 2.203, 9.197], [-2.862, -0.551, 9.197], [-3.816, -3.305, 9.197], [-2.862, 7.161, 9.197], [-3.816, 4.407, 9.197], [-4.77, 1.652, 9.197], [-5.724, -1.102, 9.197], [-6.678, -3.856, 9.197], [-6.678, 3.856, 9.197], [-7.632, 1.102, 9.197], [-3.18, 8.813, 7.04], [-2.226, 3.856, 7.04], [-3.18, 1.102, 7.04], [-4.134, -1.652, 7.04], [-6.996, 5.508, 7.04], [-4.134, 6.059, 7.04], [-5.088, 3.305, 7.04], [-6.042, 0.551, 7.04], [-6.996, -2.203, 7.04], [-0.318, 1.652, 7.04], [-7.95, 2.754, 7.04], [-1.272, 6.61, 7.04]]}}, {"contact_thickness": "5 planes", "contact_strains": [-0.0045, -0.0045], "area_A2": 88.29, "weight": 0.5, "values": {"electron_barrier_eV": 0.738, "hole_barrier_eV": 0.697, "work_function_of_slab_underside_eV": 4.66, "vacuum_level_change_on_adding_sheet_eV": 1.087, "rigid_work_of_separation_J_per_m2": 6.895, "spacing_between_outer_planes_A": 1.851}, "largest_force_eV_per_A": 0.034, "structure_from_learned_potential": {"cell_A": [[-1.908, 9.915, 0.0], [-7.632, -6.61, 0.0], [0.0, 0.0, 30.054]], "symbols": ["Sn", "Se", "Se", "Sn", "Se", "Se", "Sn", "Se", "Se", "Sn", "Se", "Se", "Sn", "Se", "Se", "Sn", "Se", "Se", "Sn", "Se", "Se", "Ti", "Ti", "Ti", "Ti", "Ti", "Ti", "Ti", "Ti", "Ti", "Ti", "Ti", "Ti", "Ti", "Ti", "Ti", "Ti", "Ti", "Ti", "Ti", "Ti", "Ti", "Ti", "Ti", "Ti", "Ti", "Ti", "Ti", "Ti", "Ti", "Ti", "Ti", "Ti", "Ti", "Ti", "Ti", "Ti", "Ti", "Ti", "Ti", "Ti", "Ti", "Ti", "Ti", "Ti", "Ti", "Ti", "Ti", "Ti", "Ti", "Ti", "Ti", "Ti", "Ti", "Ti", "Ti", "Ti", "Ti", "Ti", "Ti", "Ti"], "positions_A": [[-8.252, 3.406, 21.277], [-8.17, 5.446, 23.054], [-5.593, 4.337, 18.029], [-10.126, 6.541, 21.566], [-10.16, 8.793, 23.036], [-8.093, 7.253, 18.008], [-6.421, 6.459, 21.234], [-6.34, 8.733, 22.675], [-4.444, 7.7, 18.123], [-8.38, 9.756, 21.229], [-8.218, 12.048, 22.636], [-6.769, 10.388, 18.034], [-2.38, 6.533, 21.255], [-2.511, 8.764, 22.75], [-0.946, 8.4, 18.026], [-4.412, 9.948, 21.254], [-4.446, 12.01, 23.02], [-3.011, 11.1, 18.01], [-6.166, 13.061, 21.211], [-6.3, 15.338, 22.657], [-4.136, 14.688, 18.012], [-0.059, -0.135, 16.202], [-0.629, 4.899, 16.238], [-2.014, 2.497, 16.232], [-2.842, -0.412, 16.421], [-3.94, -3.372, 16.415], [-2.734, 7.071, 16.416], [-3.888, 4.522, 16.2], [-4.762, 1.944, 16.168], [-5.569, -1.092, 16.207], [-6.87, -4.108, 16.232], [-6.93, 3.705, 16.172], [-7.377, 0.939, 16.163], [-3.18, 8.813, 13.941], [-2.226, 3.856, 13.941], [-3.18, 1.102, 13.941], [-4.134, -1.652, 13.941], [-6.996, 5.508, 13.941], [-4.134, 6.059, 13.941], [-5.088, 3.305, 13.941], [-6.042, 0.551, 13.941], [-6.996, -2.203, 13.941], [-0.318, 1.652, 13.941], [-7.95, 2.754, 13.941], [-1.272, 6.61, 13.941], [0.0, 0.0, 11.588], [-0.954, 4.957, 11.588], [-1.908, 2.203, 11.588], [-2.862, -0.551, 11.588], [-3.816, -3.305, 11.588], [-2.862, 7.161, 11.588], [-3.816, 4.407, 11.588], [-4.77, 1.652, 11.588], [-5.724, -1.102, 11.588], [-6.678, -3.856, 11.588], [-6.678, 3.856, 11.588], [-7.632, 1.102, 11.588], [-3.18, 8.813, 9.187], [-2.226, 3.856, 9.187], [-3.18, 1.102, 9.187], [-4.134, -1.652, 9.187], [-6.996, 5.508, 9.187], [-4.134, 6.059, 9.187], [-5.088, 3.305, 9.187], [-6.042, 0.551, 9.187], [-6.996, -2.203, 9.187], [-0.318, 1.652, 9.187], [-7.95, 2.754, 9.187], [-1.272, 6.61, 9.187], [0.0, 0.0, 7.0], [-0.954, 4.957, 7.0], [-1.908, 2.203, 7.0], [-2.862, -0.551, 7.0], [-3.816, -3.305, 7.0], [-2.862, 7.161, 7.0], [-3.816, 4.407, 7.0], [-4.77, 1.652, 7.0], [-5.724, -1.102, 7.0], [-6.678, -3.856, 7.0], [-6.678, 3.856, 7.0], [-7.632, 1.102, 7.0]]}, "structure_after_dft": {"cell_A": [[-1.908, 9.915, 0.0], [-7.632, -6.61, 0.0], [0.0, 0.0, 30.054]], "symbols": ["Sn", "Se", "Se", "Sn", "Se", "Se", "Sn", "Se", "Se", "Sn", "Se", "Se", "Sn", "Se", "Se", "Sn", "Se", "Se", "Sn", "Se", "Se", "Ti", "Ti", "Ti", "Ti", "Ti", "Ti", "Ti", "Ti", "Ti", "Ti", "Ti", "Ti", "Ti", "Ti", "Ti", "Ti", "Ti", "Ti", "Ti", "Ti", "Ti", "Ti", "Ti", "Ti", "Ti", "Ti", "Ti", "Ti", "Ti", "Ti", "Ti", "Ti", "Ti", "Ti", "Ti", "Ti", "Ti", "Ti", "Ti", "Ti", "Ti", "Ti", "Ti", "Ti", "Ti", "Ti", "Ti", "Ti", "Ti", "Ti", "Ti", "Ti", "Ti", "Ti", "Ti", "Ti", "Ti", "Ti", "Ti", "Ti"], "positions_A": [[-8.216, 3.347, 21.221], [-8.233, 5.499, 22.854], [-5.76, 4.571, 18.048], [-10.158, 6.59, 21.317], [-10.18, 8.803, 22.854], [-8.322, 7.527, 18.046], [-6.386, 6.576, 21.195], [-6.351, 8.807, 22.709], [-4.449, 7.706, 18.034], [-8.326, 9.894, 21.218], [-8.25, 12.097, 22.776], [-6.494, 10.417, 18.047], [-2.496, 6.56, 21.197], [-2.511, 8.791, 22.715], [-1.079, 8.132, 18.044], [-4.422, 9.934, 21.194], [-4.434, 12.074, 22.848], [-2.656, 11.162, 18.047], [-6.307, 13.135, 21.215], [-6.352, 15.387, 22.711], [-4.259, 14.345, 18.046], [-0.016, -0.147, 16.17], [-0.766, 4.898, 16.222], [-1.949, 2.392, 16.227], [-2.821, -0.463, 16.275], [-3.916, -3.317, 16.275], [-2.802, 7.078, 16.274], [-3.931, 4.493, 16.173], [-4.777, 1.834, 16.107], [-5.588, -1.041, 16.174], [-6.823, -3.989, 16.224], [-6.832, 3.759, 16.108], [-7.474, 1.018, 16.101], [-3.18, 8.813, 13.927], [-2.226, 3.856, 13.927], [-3.18, 1.102, 13.927], [-4.134, -1.652, 13.927], [-6.996, 5.508, 13.927], [-4.134, 6.059, 13.927], [-5.088, 3.305, 13.927], [-6.042, 0.551, 13.927], [-6.996, -2.203, 13.927], [-0.318, 1.652, 13.927], [-7.95, 2.754, 13.927], [-1.272, 6.61, 13.927], [0.0, 0.0, 11.596], [-0.954, 4.957, 11.596], [-1.908, 2.203, 11.596], [-2.862, -0.551, 11.596], [-3.816, -3.305, 11.596], [-2.862, 7.161, 11.596], [-3.816, 4.407, 11.596], [-4.77, 1.652, 11.596], [-5.724, -1.102, 11.596], [-6.678, -3.856, 11.596], [-6.678, 3.856, 11.596], [-7.632, 1.102, 11.596], [-3.18, 8.813, 9.214], [-2.226, 3.856, 9.214], [-3.18, 1.102, 9.214], [-4.134, -1.652, 9.214], [-6.996, 5.508, 9.214], [-4.134, 6.059, 9.214], [-5.088, 3.305, 9.214], [-6.042, 0.551, 9.214], [-6.996, -2.203, 9.214], [-0.318, 1.652, 9.214], [-7.95, 2.754, 9.214], [-1.272, 6.61, 9.214], [0.0, 0.0, 7.055], [-0.954, 4.957, 7.055], [-1.908, 2.203, 7.055], [-2.862, -0.551, 7.055], [-3.816, -3.305, 7.055], [-2.862, 7.161, 7.055], [-3.816, 4.407, 7.055], [-4.77, 1.652, 7.055], [-5.724, -1.102, 7.055], [-6.678, -3.856, 7.055], [-6.678, 3.856, 7.055], [-7.632, 1.102, 7.055]]}}], "notes_on_the_results": {"notes": ["a bond in the sheet has changed by over 10%, so the barriers only say where the free sheet's edges would lie"]}, "run_times": ["starting structure from the learned potential PET-MAD, 2 runs (69 to 81 atoms): 49 to 53 s each on 16 vCPUs (Intel Xeon).", "r²SCAN+rVV10 relaxation in our DFT code, 2 runs (69 to 81 atoms): 988 to 1,747 s each on 16 vCPUs (Intel Xeon).", "r²SCAN+rVV10 single point in our DFT code, 2 runs (69 to 81 atoms): 136 to 202 s each on 60 vCPUs (AMD EPYC).", "r²SCAN+rVV10 single points on the whole and its two parts in our DFT code, 2 runs (69 to 81 atoms): 175 to 295 s each on 16 vCPUs (AMD EPYC, Intel Xeon)."]}